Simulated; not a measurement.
{"formula": "Ba2SrSeO6", "space_group": "Fm-3m", "property": "point defect", "of": {"defect": "interstitial H"}, "method": {"name": "DD-RSH-CAM supercell at one k-point, with the atoms held where r²SCAN left them after a search in PBEsol, and corrected for its size", "program": "VASP 6.6.1, with our DFT code for the band gap and the permittivities, and pydefect 0.10.1 for the correction"}, "notes": ["Charges from +1 to −1 were calculated, in a supercell of 60 atoms whose images lie 10.3 Å apart. There, at one mean-value k-point, away from Γ, VASP relaxed ten defect structures with PBEsol, and then, with r²SCAN, the best at each charge that the defect held. A relaxation stops, often at its first step in the second functional, once it is predicted to gain under 4 meV more in the first or 8 meV in the second, and that gain is counted. One that runs out of steps may have up to 50 meV left. The size correction (after Kumagai and Oba) uses a static permittivity of 16.8.", "Only its likeliest places were calculated, so a lower one may have been missed. Only the nearest neighbours are listed, so longer bonds may be left out.", "In our tests on nine oxides of Zn, Cd or main-group metals, DD-RSH-CAM's gap was always wider than the measured one, by 0.7 eV on average. So this gap may be too wide, and levels may lie nearer one edge or both than is given.", "The remaining notes are on the crystal's structure and ground state.", "The gap in r²SCAN is typically 20 to 30% too narrow, by our tests."], "caution": "Some of these results are doubtful; see the notes after them.", "values": {"host_band_gap_eV": 6.25, "stable_charges": [1, -1], "transition_levels": [{"charges": "+1/-1", "above_valence_band_eV": 4.35, "below_conduction_band_eV": 1.9}]}, "structure": {"cell": {"a": 8.379}, "sites": [["Ba", "8c", 0.25, 0.25, 0.25], ["Sr", "4a", 0, 0, 0], ["Se", "4b", 0.5, 0.5, 0.5], ["O", "24e", 0.2838, 0, 0]], "relaxed_in": "r²SCAN", "starting_structure": "a calculated one from the Materials Project"}, "ground_state": {"method": "r²SCAN", "program": "our DFT code", "energy_above_hull_meV_per_atom": 0, "magnetic_order": "none"}, "notes_on_the_results": {"notes": ["VASP then ran DD-RSH-CAM on three of the defect's structures and on the perfect cell, with the atoms held. Those are the states that were stable in r²SCAN or might become so, and the hybrid hasn't tested any other charge. The valence-band top is the perfect cell's highest level, moved by r²SCAN's step from its k-point to the true top, and the gap of 6.2 eV is DD-RSH-CAM's by our DFT code. DD-RSH-CAM's share of exact exchange falls from 100% at short range to 26% at long range, which is the inverse of the crystal's electronic permittivity, and is half way between at 0.3 Å.", "As the Fermi level rises through the gap, the defect's charge goes from +1 to −1. (+1/−1) lies 4.35 eV above the valence-band top and 1.90 eV below the conduction-band bottom. It takes more than one electron at once (negative U), and there the charge 0 lies 0.22 eV higher.", "Counting from the valence-band top, the study from r²SCAN's energies, in HSE06's gap of 4.6 eV, has (+1/−1) at 3.09 eV. That puts (+1/−1) 1.48 eV below HSE06's conduction-band bottom.", "At a charge of +1, it has 1 O at 0.98 Å. At a charge of −1, it has 1 O at 1.01 Å, and one O atom has moved 0.8 Å off its site.", "At a charge of −1, DD-RSH-CAM leaves a force of 1.2 eV/Å, net of any in the perfect cell, on an atom, so that state might gain up to some tenths of an eV by relaxing."], "on_the_method": {"known_error": "This sort of defect wasn't checked systematically, but donors' levels deeper than 0.1 eV were 0.4 eV from measured ones on average, and anion vacancies' 0.2 eV."}}, "run_times": {"this_property": ["Our DFT code, r²SCAN DFPT permittivity and Born charges with their ground state (10 atoms, 4×4×4 k-mesh, further k-points of its own for the field's response): 16 s on 4 vCPUs (Intel Xeon Platinum 8375C).", "Our DFT code, RPA@r²SCAN dielectric matrix at one q-point with its ground state (10 atoms, 4 k-points, 1,320 empty bands, 150 eV screening cutoff): 18 s on 16 vCPUs (Intel Xeon).", "Our DFT code, DD-RSH-CAM single point (10 atoms, 4×4×4 k-mesh): 21 s on 16 vCPUs (Intel Xeon).", "Our DFT code, DD-RSH-CAM's screened stand-in single point with band energies (10 atoms, 4×4×4 k-mesh, bands at 1 k-point): 27 s on 16 vCPUs (Intel Xeon).", "Our DFT code, r²SCAN single point (10 atoms, 4×4×4 k-mesh): 4 s on 4 vCPUs (AMD EPYC 9R45).", "Our DFT code, HSE06 single point with band energies (10 atoms, 4×4×4 k-mesh, bands at 1 k-point): 20 s on 16 vCPUs (Intel Xeon).", "Our DFT code, r²SCAN single point with band energies (10 atoms, 5×5×5 k-mesh, bands at 4 k-points): 9 s on 4 vCPUs (Intel Xeon).", "Our DFT code, r²SCAN DFPT Γ-point phonons, permittivity and Born charges with their ground state (10 atoms, 4×4×4 k-mesh, further k-points of its own for the field's response): 54 s on 4 vCPUs (Intel Xeon Platinum 8488C).", "pydefect, finite-size charge corrections, 12 runs: 1 to 2 s each on 4 vCPUs (AMD EPYC), summing to 21 s.", "Its runs, timed or not, include those on the perfect crystal, and the semilocal search for the defect's structures."]}}